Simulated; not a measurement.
{"defect": "Al in place of Hf", "place": "8.9 Å from the electrode's outer plane at interface 2, in the amorphous HfO₂", "stack": "amorphous HfO₂ between TaN(001) electrodes", "series": ["Al in place of the oxide's cation, in a stack of amorphous HfO₂ between TaN(001) electrodes, by its depth", "Impurities in place of the oxide's cation in the middle of the oxide, in a stack of amorphous HfO₂ between TaN(001) electrodes, by the element", "Al in place of the oxide's cation in the middle of the oxide, for amorphous HfO₂ between electrodes, by the electrode"], "model": "The clean cell has 301 atoms and an area of 126 Å², with sides of 11.2 and 11.2 Å. It repeats the electrode and the oxide with no vacuum, so it's a shorted capacitor with two interfaces, whose outer planes of metal are 18.6 Å apart. The electrode is 5 atomic planes of stoichiometric rock-salt TaN(001). It has r²SCAN's lattice. The oxide has its exact formula, with no further oxygen for the electrode. So thin a glass lies partly in layers along the electrodes. The learned potential PET-MAD melted the oxide and cooled it over 19 ps to its bulk's density, with springs that kept the electrode whole and the layers from mixing. r²SCAN took the lowest of 3 such stacks, moved oxygen between its faces and its middle to let out a frozen charge, tried 28 local disturbances on it (none of the last round lowered it by over 0.06 eV), and relaxed its atoms and period. It is one model, and a real interface has many structures. A barrier comes from a straight line through the oxide's inner potentials, extended towards the metal, though in a glass they can bend. ", "method": "Plane-wave PAW DFT, with waves that fade out about a cutoff of 510 eV and end at 561, a shifted 2×2×1 k-mesh and 0.2 eV of Gaussian smearing, extrapolated to none. The meta-GGA r²SCAN and the screened hybrid HSE06 each relaxed all the atoms, and the meta-GGA LAK is a single point on r²SCAN's structures. Each functional's last run had a search for lower electronic states, and a free spin unless a note says otherwise. A hybrid gives the oxide the widest gap of these, and is the least suited to the metal. The learned potential PET-MAD relaxed 39 starts at this site. r²SCAN relaxed 3 of the resulting forms, and then the lowest with its ions moved as for a higher and a lower charge. HSE06 began from r²SCAN's lowest, from any near rival of another charge, and with those moves if a level lay near the Fermi level. Before r²SCAN's lowest form was chosen, another learned potential relaxed 64 distortions of the best so far, which gave no new form to try. The lattice is the clean stack's. Every formation energy includes r²SCAN's step to a 4×4×1 mesh, which is −0.00 eV. The oxide's band edges are its bulk's in the same functional, lined up by the potential at its inner atoms. A glass's lie in the tails of its bands. The cell is neutral, so any charge on the defect comes from the electrodes, whose Fermi level sets it. Every value is for this cell's 8.0 × 10¹³ defects per cm², with no correction to a lone defect. Inside the oxide that density favours smaller charges, lowers a positive defect's levels and raises a negative one's. No value has vibrations or temperature.", "known_errors": "Against 10 measured barriers for electrons, in stacks with stoichiometric interfaces, HSE06 was 1.34 eV off on average (42% of their size), mostly too low. That failed our check, as it did no better between like cases than predicting no change. Against 8 measured barriers for electrons, in stacks with oxidised interfaces, HSE06 was 0.80 eV off on average (25% of their size), mostly too low. That failed our check, as it did no better between like cases than predicting no change. A defect's shift of the barrier had the measured sign in 9 of 9 cases in HSE06, as a median over sites, though 7 of those medians were under 0.1 eV. No formation energy or size of a shift was checked. Where this model's barriers differ from a real gate's, a defect inside the oxide can take another charge there, and its energy differs by about its charge times that. In r²SCAN, doubling the cell's area (at one k-point) lowered the formation energies of charged defects inside the oxide by 0.07 to 0.21 eV in HfO₂ (four cases, averaging 3.5% of their mean size) and by 0.4 to 0.5 eV in SiO₂ (three, 23%). It moved two in amorphous Al₂O₃ by −0.1 and +0.7 eV, the second of which had rebuilt the small cell's glass, and two at an interface by up to 0.06 eV. A harder search, from other random starts, agreed within 0.02 eV in 22 of 23 sampled cases, and lowered one O vacancy in a glass by 1.4 eV (23%). Both used only PET-MAD. Further starts from another learned potential lowered 5 of 50 cases by over 0.1 eV, by a median of 0.4 eV (19%) and up to 4.8, and the method says whether this case had those. No search annealed, so a lower form can still be missed, above all in a glass.", "notes": ["In HSE06 the bonding also changed over 5 Å from the defect (O247–Hf289, O168–Hf216 and Hf237–O247), which is particular to this model, and the bands' shifts include that dipole.", "In HSE06, LAK and r²SCAN the spins of far atoms differ from the clean stack's, which adds noise to that energy."], "conventions": "A formation energy exchanges atoms with fcc Al and hcp Hf. A solid element has its r²SCAN structure and no spin, and a hybrid's energy for a metal is a doubtful zero. Edges and peaks count from the Fermi level, and the near atoms' places from the defect, with z rising through the oxide from interface 1 to 2. The barrier runs from the Fermi level to the oxide's conduction edge, and HSE06's is for its own relaxed stack. The bands' shift fades towards a far electrode because the two are shorted. A peak is one in the density of Kohn–Sham states on the oxide's atoms near the defect, between −5 and +2.8 eV, and isn't a charge transition level. An orbital of both spins that lay wholly on those atoms would count as two states. The defect's charge state counts from the clean site, and is inferred from the count of electrons, the spin and the electrode's gain of Bader electrons, where those agree. Other charge states are given if they were found within 0.7 eV in r²SCAN, or 0.35 in HSE06. The electrode's gain is a tenth to four fifths of the charge, since the oxide's polarisation offsets part of it, and its outer layer can take part.", "the_site_in_the_clean_stack_in_r²SCAN": [{"atom": "Hf240", "bonds_angstrom": ["O 2.00", "O 2.07", "O 2.09", "O 2.13", "O 2.15", "O 2.29"], "bader_charge": 2.69}], "inferred_charge_state": {"HSE06": "not clear", "LAK": "not clear", "r²SCAN": "not clear"}, "electron_barrier_of_the_clean_interface_eV": {"HSE06": 1.12, "LAK": 0.76, "r²SCAN": 0.78}, "agreement_of_the_functionals": {"formation_energy": "the same sign in all, with a spread of 0.07 eV, or 8% of its mean size"}, "relaxed_structure": {"HSE06": {"bonds_angstrom": {"Al302": {"O134": 1.81, "O177": 1.85, "O235": 1.85, "O151": 1.86, "O170": 1.94}}, "new_bonds_between_host_atoms_angstrom": {"O134–Hf210": 2.42, "O138–Hf184": 2.61, "Hf154–O180": 2.71, "O247–Hf289": 2.37}, "broken_bonds_angstrom": {"Hf162–O180": 2.85, "O168–Hf216": 2.96, "Hf237–O247": 2.83}, "largest_move_of_a_host_atom_angstrom": {"within 5 Å": 0.72, "beyond": 0.47}, "near_atoms_angstrom": {"Al302": [0.0, 0.0, 0.0], "O134": [-0.53, -0.22, -1.72], "O177": [-1.54, 0.49, 0.91], "O235": [-0.32, -1.8, 0.29], "O151": [0.75, 1.17, 1.23], "O170": [1.82, -0.65, -0.18], "Hf142": [2.7, 1.16, 0.5], "Hf244": [-0.71, 1.22, 2.74], "O238": [-1.81, 2.2, -1.33], "Hf210": [-0.89, -2.61, -1.66], "Hf239": [1.48, -2.93, 0.19], "Hf185": [-2.5, 0.54, -2.1], "O243": [-0.69, -1.07, 3.08], "Hf178": [-1.57, -2.38, 1.77], "O288": [1.44, -2.63, -2.05], "O252": [-2.57, -1.68, -2.1], "O180": [2.42, 2.84, -0.62]}}, "r²SCAN": {"bonds_angstrom": {"Al302": {"O134": 1.82, "O177": 1.83, "O235": 1.86, "O151": 1.88, "O170": 1.91}}, "new_bonds_between_host_atoms_angstrom": {"O134–Hf210": 2.42, "Hf154–O180": 2.73}, "largest_move_of_a_host_atom_angstrom": {"within 5 Å": 0.66, "beyond": 0.31}}}, "other_minima_without_the_electronic_search": {"HSE06": [{"eV_higher": 0.07, "bonded_to": "four O", "spin_in_the_oxide_muB": 0.2}], "r²SCAN": [{"eV_higher": 0.15, "bonded_to": "four O", "spin_in_the_oxide_muB": 0.2}]}, "electrons": {"HSE06": {"oxide_edges_nearest_the_defect_in_the_clean_stack_eV": {"valence": -4.36}, "those_edges_as_the_layer_of_defects_shifts_them_eV": {"valence": -4.29, "conduction": 1.26}, "peaks_that_it_adds_in_that_gap": "none found", "bader_electrons_gained_by_the_electrode": -0.03, "bader_charges": {"Al302": 2.58, "O134": -1.52, "O177": -1.47, "O235": -1.48, "O151": -1.48, "O170": -1.48}, "their_changes_from_the_clean_stack": {"O134": -0.15, "O177": -0.11, "O235": -0.14, "O151": -0.1, "O170": -0.14}, "spin_on_the_near_atoms_muB": 0.0, "shift_of_the_oxide's_bands_eV_by_distance_from_that_interface": {"4 Å": 0.02, "7 Å": 0.05, "10 Å": 0.08, "12 Å": 0.03, "15 Å": -0.04}}, "LAK": {"oxide_edges_nearest_the_defect_in_the_clean_stack_eV": {"valence": -3.74}, "those_edges_as_the_layer_of_defects_shifts_them_eV": {"valence": -3.62, "conduction": 0.97}, "peaks_that_it_adds_in_that_gap": "none found", "bader_electrons_gained_by_the_electrode": -0.04, "bader_charges": {"Al302": 2.59, "O134": -1.52, "O177": -1.47, "O235": -1.48, "O151": -1.48, "O170": -1.5}, "their_changes_from_the_clean_stack": {"O134": -0.15, "O177": -0.11, "O235": -0.14, "O151": -0.1, "O170": -0.15}, "spin_on_the_near_atoms_muB": 0.0, "shift_of_the_oxide's_bands_eV_by_distance_from_that_interface": {"4 Å": 0.08, "7 Å": 0.13, "10 Å": 0.12, "12 Å": 0.06, "15 Å": -0.02}}, "r²SCAN": {"oxide_edges_nearest_the_defect_in_the_clean_stack_eV": {"valence": -3.6}, "those_edges_as_the_layer_of_defects_shifts_them_eV": {"valence": -3.47, "conduction": 0.98}, "peaks_that_it_adds_in_that_gap": "none found", "bader_electrons_gained_by_the_electrode": -0.06, "bader_charges": {"Al302": 2.58, "O134": -1.5, "O177": -1.45, "O235": -1.46, "O151": -1.46, "O170": -1.48}, "their_changes_from_the_clean_stack": {"O134": -0.16, "O177": -0.12, "O235": -0.15, "O151": -0.11, "O170": -0.16}, "spin_on_the_near_atoms_muB": 0.0, "shift_of_the_oxide's_bands_eV_by_distance_from_that_interface": {"4 Å": 0.08, "7 Å": 0.14, "10 Å": 0.13, "12 Å": 0.08, "15 Å": 0.0}}}, "run_times": ["search of the defect's forms with the learned potential PET-MAD (301 atoms): 378 s on 16 vCPUs (Intel Xeon).", "relaxation with r²SCAN, 7 runs (301 atoms): 140 to 4,033 s each on 32 vCPUs (AMD EPYC, AMD EPYC 9755, Intel Xeon).", "single point with r²SCAN, 4 runs (301 atoms): 437 to 6,953 s each on 32 vCPUs (AMD EPYC, AMD EPYC 9755, Intel Xeon).", "relaxations with a learned potential, and not DFT (301 atoms): 13 s on one shared H100.", "single point with r²SCAN (301 atoms): 64 s on one H100.", "single point with HSE06, 2 runs (301 atoms): 286 to 314 s each on one H200.", "relaxation with HSE06, 4 runs (301 atoms): 71 to 233 s each on one H100.", "single point with HSE06 (301 atoms): 331 s on one H100.", "single point with LAK, 3 runs (301 atoms): 1,322 to 1,983 s each on 32 vCPUs (AMD EPYC, Intel Xeon)."]}